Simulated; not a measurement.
{"formula": "TiV4Ga", "space_group": "Cmmm", "property": "altermagnetism and spin splitting", "method": {"name": "r²SCAN", "program": "dft", "known_error": "Its classing of a given order agreed with a second analysis for all 137 antiferromagnets in our tests, so it is as sure as the calculated order and structure."}, "notes": ["In the calculated order, spins are opposed in all of the V1–V2 pairs at 2.54 Å and in all of the V1–V1 pairs at 2.54 Å. An element's sites are numbered as they come in the structure. The real crystal's pattern can be another.", "The remaining notes are on the crystal's structure and ground state.", "r²SCAN can give a metal moments that are too large, or that the real one lacks, and can choose the wrong order."], "structure": {"cell": {"a": 4.419, "b": 9.009, "c": 4.378}, "sites": [["Ti", "2a", 0, 0, 0], ["V", "4i", 0, 0.3199, 0], ["V", "4j", 0, 0.1776, 0.5], ["Ga", "2c", 0.5, 0, 0.5]], "relaxed_in": "r²SCAN", "starting_structure": "a calculated one from the Alexandria database"}, "values": {"is_altermagnet": false, "largest_spin_moment_within_a_sphere_μB": 1.35}, "ground_state": {"method": "r²SCAN", "program": "dft", "energy_above_hull_meV_per_atom": 73, "magnetic_order": "antiferromagnetic"}, "notes_on_the_results": {"notes": ["It isn't an altermagnet, since an inversion takes one spin's atoms to the other's, which makes the two spins' bands the same at every k-point. None of the orders that were searched is one."]}}